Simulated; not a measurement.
{"formula": "FrHg5Cl11", "space_group": "C2/m", "property": "electric field gradients and quadrupole couplings", "method": {"name": "r²SCAN+rVV10", "program": "dft", "known_error": "These runs use's own PAW data, which differ from the ground state's."}, "notes": ["The gradients are for atoms at rest. Vzz is the tensor's principal value of largest size. A coupling is the size of eQVzz/h, for the isotope's tabulated quadrupole moment Q (Stone, IAEA, INDC(NDS)-0833, 2021). A site's number counts its element's sites in the structure's order.", "Spin–orbit coupling is left out, which can move the gradients at and beside Hg. In our tests it moved some heavy elements' by next to nothing, and Bi's in Bi₂Se₃ by over half.", "The remaining notes are on the crystal's structure and ground state.", "Nearly all the compounds of Fr from which the hull is built are copies of like elements' compounds, so a missing competing phase is likelier than usual.", "The gap of a halide in r²SCAN+rVV10 is typically 25 to 35% too narrow, by our tests."], "values": {"sites": {"Fr": {"Vzz_1e21_V_per_m2": -17.5, "asymmetry": 0.67}, "Hg1": {"Vzz_1e21_V_per_m2": -54.7, "asymmetry": 0.25, "Vzz_axis": "towards a neighbouring Cl", "isotope": "201Hg", "quadrupole_coupling_size_MHz": 512, "highest_NQR_line_MHz": 259}, "Hg2": {"Vzz_1e21_V_per_m2": -51.5, "asymmetry": 0.14, "Vzz_axis": "towards a neighbouring Cl", "isotope": "201Hg", "quadrupole_coupling_size_MHz": 482, "highest_NQR_line_MHz": 242}, "Cl1": {"Vzz_1e21_V_per_m2": -6.62, "asymmetry": 0.34, "isotope": "35Cl", "quadrupole_coupling_size_MHz": 13.1, "highest_NQR_line_MHz": 6.66}, "Cl2": {"Vzz_1e21_V_per_m2": 22.6, "asymmetry": 0.08, "isotope": "35Cl", "quadrupole_coupling_size_MHz": 44.7, "highest_NQR_line_MHz": 22.4}, "Cl3": {"Vzz_1e21_V_per_m2": 20.7, "asymmetry": 0.27, "isotope": "35Cl", "quadrupole_coupling_size_MHz": 41.0, "highest_NQR_line_MHz": 20.7}, "Cl4": {"Vzz_1e21_V_per_m2": 21.9, "asymmetry": 0.18, "isotope": "35Cl", "quadrupole_coupling_size_MHz": 43.2, "highest_NQR_line_MHz": 21.7}}}, "structure": {"cell": {"a": 11.724, "b": 14.019, "c": 6.698, "beta": 119.76}, "sites": [["Fr", "2a", 0, 0, 0], ["Hg", "2b", 0, 0.5, 0], ["Hg", "8j", 0.1862, 0.1706, 0.6857], ["Cl", "2c", 0, 0, 0.5], ["Cl", "4i", 0.3472, 0, 0.6092], ["Cl", "8j", 0.0768, 0.2259, 0.3056], ["Cl", "8j", 0.2027, 0.3752, 0.9289]], "relaxed_in": "r²SCAN+rVV10", "starting_structure": "a guess, made by putting other elements into another crystal's structure, with its cell estimated from like compounds, by learned potentials and a fit to DFT's volumes"}, "ground_state": {"method": "r²SCAN+rVV10", "program": "dft", "energy_above_hull_meV_per_atom": 0, "magnetic_order": "none"}, "notes_on_the_results": {"notes": ["We haven't compared a gradient at Fr, Hg1 and Hg2 with measurement, so the known error doesn't cover it."]}, "run_times": {"this_property": ["r²SCAN+rVV10 single point with electric field gradients (17 atoms, 90 k-points): 50 s on 4 vCPUs (Intel Xeon)."]}}